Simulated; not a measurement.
{"formula": "Mg2Pt3Al2", "space_group": "R-3m", "property": "plasma frequency and Fermi velocity", "method": {"name": "r²SCAN", "program": "The DFT code and BoltzTraP2 26.3.1", "known_error": "In our tests on 28 metals, its plasma frequencies missed the measured ones by 13% in the median and were mostly too high, most of all in the magnets Fe and FeSn, at 1.7 and 2.6 times the measured."}, "notes": ["BoltzTraP2 interpolated the bands from 208 irreducible k-points. The sums over the Fermi surface are at 300 K, without spin–orbit coupling. The plasma frequency is Drude's, unscreened. All electrons are taken to have one mean free path λ, which isn't calculated. Correlations that make electrons heavier are left out."], "values": {"plasma_frequency_eV": 5.37, "rms_fermi_velocity_1e5_m_per_s": 9.44, "resistivity_times_mean_free_path_1e-16_ohm_m2": 16.7, "lowest_plasma_frequency_eV": 1.85, "highest_plasma_frequency_eV": 6.45, "resistivity_times_mean_free_path_along_best_axis_1e-16_ohm_m2": 11.7, "resistivity_times_mean_free_path_along_worst_axis_1e-16_ohm_m2": 116}, "structure": {"cell": {"a": 4.293, "c": 21.481}, "sites": [["Mg", "6c", 0, 0, 0.13], ["Pt", "3a", 0, 0, 0], ["Pt", "6c", 0, 0, 0.2593], ["Al", "6c", 0, 0, 0.3823]], "relaxed_in": "r²SCAN", "starting_structure": "a calculated one from the Alexandria database"}, "ground_state": {"method": "r²SCAN", "program": "dft", "energy_above_hull_meV_per_atom": 0, "magnetic_order": "none"}, "notes_on_the_results": {"notes": ["The plasma frequency is 6.45 eV in the ab plane and 1.85 along c, with a root mean square of 5.37. On their own k-mesh, these sums have 0.20 states per eV and atom at the Fermi level.", "The resistivity times λ is 11.7 × 10⁻¹⁶ Ω m² in the ab plane and 116 along c, with a harmonic mean of 16.7."]}, "run_times": {"this_property": ["r²SCAN single point with band energies, 2 runs (7 atoms, 500 k-points): 12 s (bands at 98 k-points) and 15 s (bands at 208 k-points) on 4 vCPUs (AMD EPYC).", "r²SCAN single point with band energies (7 atoms, 500 k-points, bands at 320 k-points): 9 s on 16 vCPUs (AMD EPYC).", "BoltzTraP2, band interpolation and Boltzmann transport, 2 runs (7 atoms, 3 bands): 7 s (98 irreducible k-points) and 8 s (208 irreducible k-points) on 4 vCPUs (Intel Xeon).", "Together these used 5.2 vCPU-minutes."]}}